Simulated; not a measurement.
{"formula": "Y2Mo4O15", "space_group": "P2_1/c", "property": "band gap under pressure", "method": {"name": "r²SCAN, from cells of slightly less and more volume with the shape and atoms relaxed, at 0 K", "program": "dft", "known_error": "In our tests of r²SCAN on nine mostly stiff crystals without moments, the gap's dE/d ln V was on average 1.0 eV from the measured one and its dE/dP 7 meV per GPa, though a soft crystal's error per GPa can be many times that."}, "notes": ["The remaining notes are on the crystal's structure and ground state.", "In a wide-gap oxide of Ti, V, Nb, Ta, Mo or W, the gap in r²SCAN is typically 0 to 15% below the measured edge of absorption, by our tests."], "caution": "Some of these results are doubtful; see the notes after them.", "structure": {"cell": {"a": 6.819, "b": 9.604, "c": 10.588, "beta": 105.27}, "sites": [["Y", "4e", 0.2891, 0.023, 0.7246], ["Mo", "4e", 0.1197, 0.0962, 0.1551], ["Mo", "4e", 0.4196, 0.7434, 0.9893], ["O", "2a", 0, 0, 0], ["O", "4e", 0.0523, 0.0292, 0.2913], ["O", "4e", 0.1107, 0.2227, 0.6461], ["O", "4e", 0.2558, 0.6352, 0.3843], ["O", "4e", 0.2815, 0.6528, 0.0821], ["O", "4e", 0.3768, 0.0567, 0.1812], ["O", "4e", 0.3801, 0.168, 0.9006], ["O", "4e", 0.4791, 0.1267, 0.604]], "relaxed_in": "r²SCAN", "starting_structure": "a measured one from the Crystallography Open Database"}, "values": {"gap_slope_with_pressure_meV_per_GPa": 10.0, "gap_slope_with_log_volume_eV": -0.43, "least_direct_gap_slope_with_log_volume_eV": 0.47, "hydrostatic_bulk_modulus_GPa": 43.3}, "ground_state": {"method": "r²SCAN", "program": "dft", "energy_above_hull_meV_per_atom": 0, "band_gap_eV": 3.76, "magnetic_order": "none"}, "notes_on_the_results": {"notes": ["With 2% less and more volume (steps of 0.02 in ln V), and the shape and atoms relaxed, the pressure changes by +0.92 and −0.82 GPa, which is a bulk modulus of 43.3 GPa. Each 1% of volume changes a by 0.45%, b by 0.10% and c by 0.37%, and the angles too.", "The r²SCAN gap changes by +8 meV when squeezed and by −9 meV when stretched, so dE/d ln V is −0.43 eV and dE/dP is 10.0 meV per GPa.", "The least direct gap changes by −10 meV when squeezed and by +9 meV when stretched, so its dE/d ln V is 0.47 eV and its dE/dP is −10.8 meV per GPa.", "A slope of under 1 eV in the volume is within the method's error, so even its sign is unsure."]}, "run_times": {"this_property": ["r²SCAN relaxation in a fixed cell, 9 runs (42 atoms, 60 k-points): from 49 s (3 steps) to 3.8 min (7 steps) on 16 vCPUs, summing to 18 min.", "r²SCAN single point with band energies, 3 runs (42 atoms): from 27 s (16 k-points, bands at 23 k-points) to 33 s (20 k-points, bands at 57 k-points) on 16 vCPUs, summing to 89 s.", "Together these used 5.3 vCPU-hours."]}}